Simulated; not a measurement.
{"series": "Core levels after adsorption of compounds of Ga on bare W(110)", "what_changes": "the ligands", "about": "These values are gathered from the members' own records, and the series may have further members that aren't given here. A pair of members is compared in the methods that have both. The methods disagree on it if two put it in opposite orders, each by more than any stated margin, and it's otherwise too close to tell if one is within that margin. Signs are counted likewise. A percentage is null where the mean size is within the margin. Agreement between methods doesn't show that they're right.", "quantities": [{"quantity": "Ga 2p3/2 binding energy from the Fermi level, in eV", "methods_and_checks": ["Plane-wave PAW DFT in VASP 6.6.1, as the difference of total energies with and without a core hole, corrected on a surface for the hole's periodic images. Each functional takes the same structure, which r²SCAN+rVV10 in our DFT code relaxed, mostly from a learned potential's proposal. Each element's binding energies are tied to one measured line, so the functionals' agreement on their size shows little, and it's their changes between members that test them. The runs have a frozen core, and on our test molecules r²SCAN's 2p shifts of Al, Si, P and S were on average 6 to 7% larger than all-electron PySCF's, by up to 0.6 eV, and some metals' were off by as large a share or more. A small shift whose initial- and final-state parts nearly cancel can be off by a larger one. A member with unlike atoms of an element gives the sort that its note names. Unless the quantity names an element, that atom can be of another element from one member to the next, as the one that binds comes first. Outside metals each face has its own zero, its vacuum level, so a change of binding energy between faces includes that of their potentials, and spectra wouldn't show it as it stands. Members can differ in their site and coverage, and their own records have the known errors."], "members": [{"member": "GaMe3", "note": "2p3/2 of Ga in GaMe3, bonded to 3 C, and to 3 W of the surface; its sort is unchecked against measurements", "r²SCAN": 1116.14, "RPBE": 1116.13, "PBEsol": 1116.11}, {"member": "GaEt3", "note": "2p3/2 of Ga in GaEt3, bonded to 3 C, and to 3 W of the surface; its sort is unchecked against measurements", "r²SCAN": 1115.96, "RPBE": 1115.96, "PBEsol": 1115.93}], "agreement": {"margin": 0.1, "all methods": {"on_each_member's_sign": {"agree": 2, "disagree": 0}, "on_each_pair's_order": {"agree": 1, "disagree": 0}}, "RPBE against r²SCAN": {"on_each_member's_sign": {"agree": 2, "disagree": 0}, "on_each_pair's_order": {"agree": 1, "disagree": 0}, "mean_difference": -0.005, "mean_absolute_difference_as_percent_of_the_mean_size": 0.0, "mean_absolute_difference_in_changes_between_members_as_percent_of_their_mean_size": 5.6}, "PBEsol against r²SCAN": {"on_each_member's_sign": {"agree": 2, "disagree": 0}, "on_each_pair's_order": {"agree": 1, "disagree": 0}, "mean_difference": -0.03, "mean_absolute_difference_as_percent_of_the_mean_size": 0.0, "mean_absolute_difference_in_changes_between_members_as_percent_of_their_mean_size": 0.0}}}, {"quantity": "shift of the named atom's line from the free molecule's, in eV", "methods_and_checks": ["Plane-wave PAW DFT in VASP 6.6.1, as the difference of total energies with and without a core hole, corrected on a surface for the hole's periodic images. Each functional takes the same structure, which r²SCAN+rVV10 in our DFT code relaxed, mostly from a learned potential's proposal. Each element's binding energies are tied to one measured line, so the functionals' agreement on their size shows little, and it's their changes between members that test them. The runs have a frozen core, and on our test molecules r²SCAN's 2p shifts of Al, Si, P and S were on average 6 to 7% larger than all-electron PySCF's, by up to 0.6 eV, and some metals' were off by as large a share or more. A small shift whose initial- and final-state parts nearly cancel can be off by a larger one. A member with unlike atoms of an element gives the sort that its note names. Unless the quantity names an element, that atom can be of another element from one member to the next, as the one that binds comes first. Outside metals each face has its own zero, its vacuum level, so a change of binding energy between faces includes that of their potentials, and spectra wouldn't show it as it stands. Members can differ in their site and coverage, and their own records have the known errors."], "members": [{"member": "GaMe3", "note": "2p3/2 of Ga in GaMe3, bonded to 3 C, and to 3 W of the surface; counted from free GaMe3's Ga bonded to 3 C; its sort is unchecked against measurements", "r²SCAN": -2.11, "RPBE": -2.19, "PBEsol": -2.05}, {"member": "GaEt3", "note": "2p3/2 of Ga in GaEt3, bonded to 3 C, and to 3 W of the surface; counted from free GaEt3's Ga bonded to 3 C; its sort is unchecked against measurements", "r²SCAN": -1.89, "RPBE": -1.97, "PBEsol": -1.81}], "agreement": {"margin": 0.1, "all methods": {"on_each_member's_sign": {"agree": 2, "disagree": 0}, "on_each_pair's_order": {"agree": 1, "disagree": 0}}, "RPBE against r²SCAN": {"on_each_member's_sign": {"agree": 2, "disagree": 0}, "on_each_pair's_order": {"agree": 1, "disagree": 0}, "mean_difference": -0.08, "mean_absolute_difference_as_percent_of_the_mean_size": 4.0, "mean_absolute_difference_in_changes_between_members_as_percent_of_their_mean_size": 0.0}, "PBEsol against r²SCAN": {"on_each_member's_sign": {"agree": 2, "disagree": 0}, "on_each_pair's_order": {"agree": 1, "disagree": 0}, "mean_difference": 0.07, "mean_absolute_difference_as_percent_of_the_mean_size": 3.5, "mean_absolute_difference_in_changes_between_members_as_percent_of_their_mean_size": 9.1}}}, {"quantity": "C 1s binding energy from the Fermi level, in eV", "methods_and_checks": ["Plane-wave PAW DFT in VASP 6.6.1, as the difference of total energies with and without a core hole, corrected on a surface for the hole's periodic images. Each functional takes the same structure, which r²SCAN+rVV10 in our DFT code relaxed, mostly from a learned potential's proposal. Each element's binding energies are tied to one measured line, so the functionals' agreement on their size shows little, and it's their changes between members that test them. The runs have a frozen core, and on our test molecules r²SCAN's 2p shifts of Al, Si, P and S were on average 6 to 7% larger than all-electron PySCF's, by up to 0.6 eV, and some metals' were off by as large a share or more. A small shift whose initial- and final-state parts nearly cancel can be off by a larger one. A member with unlike atoms of an element gives the sort that its note names. Unless the quantity names an element, that atom can be of another element from one member to the next, as the one that binds comes first. Outside metals each face has its own zero, its vacuum level, so a change of binding energy between faces includes that of their potentials, and spectra wouldn't show it as it stands. Members can differ in their site and coverage, and their own records have the known errors."], "members": [{"member": "GaMe3", "note": "1s of C in GaMe3, bonded to 3 H and Ga, and to W of the surface; its sort is unchecked against measurements", "r²SCAN": 283.35, "RPBE": 283.46, "PBEsol": 283.5}, {"member": "GaEt3", "note": "1s of C in GaEt3, bonded to 2 H, C and Ga, and to W of the surface; its sort is unchecked against measurements", "r²SCAN": 283.63, "RPBE": 283.7, "PBEsol": 283.79}], "agreement": {"margin": 0.1, "all methods": {"on_each_member's_sign": {"agree": 2, "disagree": 0}, "on_each_pair's_order": {"agree": 1, "disagree": 0}}, "RPBE against r²SCAN": {"on_each_member's_sign": {"agree": 2, "disagree": 0}, "on_each_pair's_order": {"agree": 1, "disagree": 0}, "mean_difference": 0.09, "mean_absolute_difference_as_percent_of_the_mean_size": 0.0, "mean_absolute_difference_in_changes_between_members_as_percent_of_their_mean_size": 14.3}, "PBEsol against r²SCAN": {"on_each_member's_sign": {"agree": 2, "disagree": 0}, "on_each_pair's_order": {"agree": 1, "disagree": 0}, "mean_difference": 0.155, "mean_absolute_difference_as_percent_of_the_mean_size": 0.1, "mean_absolute_difference_in_changes_between_members_as_percent_of_their_mean_size": 3.6}}}, {"quantity": "shift from the substrate's own line, of a surface atom that the species has changed, in eV", "methods_and_checks": ["Plane-wave PAW DFT in VASP 6.6.1, as the difference of total energies with and without a core hole, corrected on a surface for the hole's periodic images. Each functional takes the same structure, which r²SCAN+rVV10 in our DFT code relaxed, mostly from a learned potential's proposal. Each element's binding energies are tied to one measured line, so the functionals' agreement on their size shows little, and it's their changes between members that test them. The runs have a frozen core, and on our test molecules r²SCAN's 2p shifts of Al, Si, P and S were on average 6 to 7% larger than all-electron PySCF's, by up to 0.6 eV, and some metals' were off by as large a share or more. A small shift whose initial- and final-state parts nearly cancel can be off by a larger one. A member with unlike atoms of an element gives the sort that its note names. Unless the quantity names an element, that atom can be of another element from one member to the next, as the one that binds comes first. Outside metals each face has its own zero, its vacuum level, so a change of binding energy between faces includes that of their potentials, and spectra wouldn't show it as it stands. Members can differ in their site and coverage, and their own records have the known errors."], "members": [{"member": "GaMe3", "note": "4f7/2 of surface W bonded to H and 10 W, and to C and Ga of the species; its sort is unchecked against measurements", "r²SCAN": -0.07, "RPBE": -0.08, "PBEsol": -0.06}, {"member": "GaEt3", "note": "4f7/2 of surface W bonded to H and 10 W, and to C and Ga of the species; its sort is unchecked against measurements", "r²SCAN": -0.08, "RPBE": -0.08, "PBEsol": -0.06}], "agreement": {"margin": 0.1, "all methods": {"on_each_member's_sign": {"agree": 0, "disagree": 0, "too_close_to_tell": 2}, "on_each_pair's_order": {"agree": 0, "disagree": 0, "too_close_to_tell": 1}}, "RPBE against r²SCAN": {"on_each_member's_sign": {"agree": 0, "disagree": 0, "too_close_to_tell": 2}, "on_each_pair's_order": {"agree": 0, "disagree": 0, "too_close_to_tell": 1}, "mean_difference": -0.005, "mean_absolute_difference_as_percent_of_the_mean_size": null, "mean_absolute_difference_in_changes_between_members_as_percent_of_their_mean_size": null}, "PBEsol against r²SCAN": {"on_each_member's_sign": {"agree": 0, "disagree": 0, "too_close_to_tell": 2}, "on_each_pair's_order": {"agree": 0, "disagree": 0, "too_close_to_tell": 1}, "mean_difference": 0.015, "mean_absolute_difference_as_percent_of_the_mean_size": null, "mean_absolute_difference_in_changes_between_members_as_percent_of_their_mean_size": null}}}]}